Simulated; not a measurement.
{"formula": "Ba3LaTi4O12", "space_group": "P4/mmm", "property": "plasma frequency and Fermi velocity", "method": {"name": "r²SCAN+U (U = 1.4 eV on Ti)", "program": "The DFT code and BoltzTraP2 26.3.1", "known_error": "In our tests on 28 metals, its plasma frequencies missed the measured ones by 13% in the median and were mostly too high, most of all in the magnets Fe and FeSn, at 1.7 and 2.6 times the measured."}, "notes": ["BoltzTraP2 interpolated the bands from 205 irreducible k-points. The sums over the Fermi surface are at 300 K, without spin–orbit coupling. The plasma frequency is Drude's, unscreened. All electrons are taken to have one mean free path λ, which isn't calculated. Correlations that make electrons heavier are left out.", "These figures depend on the U, and this method can leave a real Mott insulator metallic.", "These are the figures of the magnetic order that is given, and can change much with that order.", "The remaining notes are on the crystal's structure and ground state.", "r²SCAN+U can choose the wrong magnetic order, or give one to a crystal that really has none."], "caution": "The crystal's structure or ground state is in some doubt; see the notes after the results.", "values": {"plasma_frequency_eV": 2.19, "rms_fermi_velocity_1e5_m_per_s": 4.02, "resistivity_times_mean_free_path_1e-16_ohm_m2": 41.3, "lowest_plasma_frequency_eV": 2.17, "highest_plasma_frequency_eV": 2.21, "resistivity_times_mean_free_path_along_best_axis_1e-16_ohm_m2": 40.9, "resistivity_times_mean_free_path_along_worst_axis_1e-16_ohm_m2": 42.2, "spin_polarisation_of_current_percent": 99}, "structure": {"cell": {"a": 5.64, "c": 7.946}, "sites": [["Ba", "1a", 0, 0, 0], ["Ba", "1b", 0, 0, 0.5], ["Ba", "1c", 0.5, 0.5, 0], ["La", "1d", 0.5, 0.5, 0.5], ["Ti", "4i", 0, 0.5, 0.2516], ["O", "2e", 0, 0.5, 0.5], ["O", "2f", 0, 0.5, 0], ["O", "8r", 0.2555, 0.2555, 0.259]], "relaxed_in": "r²SCAN+U (U = 1.4 eV on Ti)", "starting_structure": "a guess, made by putting other elements into another crystal's structure, and relaxing or resizing it with learned potentials"}, "ground_state": {"method": "r²SCAN+U", "program": "dft", "energy_above_hull_meV_per_atom": 2, "magnetic_order": "ferromagnetic"}, "notes_on_the_results": {"notes": ["The plasma frequency is 2.21 eV in the ab plane and 2.17 along c, with a root mean square of 2.19.", "The resistivity times λ is 40.9 × 10⁻¹⁶ Ω m² in the ab plane and 42.2 along c, with a harmonic mean of 41.3.", "The mean plasma frequency is 2.19 eV for the majority spin and 0.13 eV for the minority spin, which add in squares. In these sums the two spins have 0.14 and 0.00 states per eV and atom. With one relaxation time, the current's spin polarisation is 99%, in favour of the majority spin.", "The remaining notes are on the crystal's structure and ground state.", "The ground state's Fermi level lies about 0.5 eV above a gap of about 2.4 eV, with 1 electron between them for every 20 atoms.", "The crystal comes out as a metal with its U, which suits insulators: a U favours moments, and an order of charges or orbitals that would open a gap can be missed."]}, "run_times": {"this_property": ["r²SCAN+U single point with band energies, 5 runs (20 atoms, 392 k-points, spin-polarised): from 20 s (bands at 39 k-points) to 59 s (bands at 320 k-points) on 16 vCPUs (AMD EPYC), summing to 3.3 min.", "BoltzTraP2, band interpolation and Boltzmann transport, 3 runs (20 atoms): from 3 s (10 bands, 39 irreducible k-points) to 3 s (10 bands, 205 irreducible k-points) on 4 vCPUs (AMD EPYC), summing to 9 s.", "Together these used 54 vCPU-minutes."]}}